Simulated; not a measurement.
{"formula": "LaNiSi2", "space_group": "Cmmm", "property": "orbital make-up of the electronic states", "method": {"name": "r²SCAN, with Löwdin's projections of the states", "program": "our DFT code", "known_error": "In our tests on 61 crystals, our DFT code and VASP agreed within 0.05 eV on a centre and 1 point on a share nine times in ten, but another choice of orbitals often changes a share by 10 to 60% of itself, and typically moves a centre by 0.1 eV, or by 0.3 for an early metal's d and 0.7 for a metal's p."}, "notes": ["Our DFT code projects the states on free atoms' orbitals, made orthogonal by Löwdin's method, and our own script averages over energy, so counts and shares are approximate.", "A shell's centre is the mean energy of the middle 80% of its filled states, over all its element's atoms, and its marks are the means around their 10% and 90% points. Its count includes its share of the bonds, so a formally empty shell has one too.", "Energies are from the Fermi level, and states are counted down to −12 eV, or −17 for La 5d and Si 3p. A shell may have gaps between its marks, so its centre is a mean and needn't be a level. Weight in a distant band can pull a mark far out, and the centre too.", "Densities of states are of both spins, and are converged to about 5%, except beside narrow peaks and in dips. Those at the Fermi level are averaged over about 0.1 eV, so beside a steep edge they take in its tail.", "The rest of the states lies in shells that aren't named, such as most elements' outer s, or in no orbital, as between the atoms. Most metals' empty p shells aren't projected on, so their neighbours' counts and shares take in part of that weight.", "The d shell of La is wide enough to take in part of the neighbours' states, so its weight in the filled states and at the Fermi level can be too high.", "The f shell of La is empty in the free atom, so its count is mixed in from other states, and its weight in the filled states and at the Fermi level depends much on the projection."], "structure": {"cell": {"a": 4.058, "b": 16.837, "c": 4.238}, "sites": [["La", "4i", 0, 0.3549, 0], ["Ni", "4j", 0, 0.0717, 0.5], ["Si", "2a", 0, 0, 0], ["Si", "2c", 0.5, 0, 0.5], ["Si", "4j", 0, 0.2101, 0.5]], "relaxed_in": "r²SCAN", "starting_structure": "a calculated one from the Alexandria database"}, "values": {"filled_shells": {"La 5d": {"electrons_per_atom": 2.4, "centre_eV": -2.8, "lower_mark_eV": -8.2, "upper_mark_eV": -0.5}, "La 4f": {"electrons_per_atom": 0.2, "centre_eV": -1.98, "lower_mark_eV": -5.7, "upper_mark_eV": -0.3}, "Ni 3d": {"electrons_per_atom": 8.9, "centre_eV": -2.45, "lower_mark_eV": -4.0, "upper_mark_eV": -1.2}, "Si 3p": {"electrons_per_atom": 2.9, "centre_eV": -3.42, "lower_mark_eV": -8.4, "upper_mark_eV": -0.9}}, "states_at_the_fermi_level_per_eV_per_atom": 0.47, "mean_states_per_eV_per_atom_in_ranges_from_the_fermi_level": {"−1.5 to 0 eV": 0.56, "−0.3 to 0 eV": 0.43, "0 to 0.3 eV": 0.44, "0 to 1.5 eV": 0.39}, "shares_at_the_fermi_level_percent": {"Ni 3d": 34, "La 5d": 29, "Si 3p": 24, "La 4f": 4, "the rest": 10}, "states_at_the_fermi_level_per_eV_per_atom_of_its_element": {"La 5d": 0.54, "La 4f": 0.072, "Ni 3d": 0.64, "Si 3p": 0.23}}, "ground_state": {"method": "r²SCAN", "program": "our DFT code", "energy_above_hull_meV_per_atom": 69, "magnetic_order": "none"}, "notes_on_the_results": {"notes": ["Within 1.5 eV of the Fermi level the density of states, per eV and atom and averaged over about 0.1 eV, is highest (0.76) at −1.10 eV. Within 1.5 eV of the Fermi level it is lowest (0.24) at +0.60 eV.", "The remaining notes are on the crystal's structure and ground state.", "The crystal lies 69 meV per atom above another structure of this formula, one from the Materials Project in space group Cmcm."]}, "run_times": {"this_property": ["Our DFT code, r²SCAN single point with density of states (8 atoms, 9×9×9 k-mesh, 4,624-point k-mesh for the density of states): 52 s on 16 vCPUs (Intel Xeon)."]}}